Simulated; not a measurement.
{"formula": "Mg5Pt6Cu", "space_group": "Immm", "property": "plasma frequency and Fermi velocity", "method": {"name": "r²SCAN", "program": "The DFT code and BoltzTraP2 26.3.1", "known_error": "In our tests on 28 metals, its plasma frequencies missed the measured ones by 13% in the median and were mostly too high, most of all in the magnets Fe and FeSn, at 1.7 and 2.6 times the measured."}, "notes": ["BoltzTraP2 interpolated the bands from 1319 irreducible k-points. The sums over the Fermi surface are at 300 K, without spin–orbit coupling. The plasma frequency is Drude's, unscreened. All electrons are taken to have one mean free path λ, which isn't calculated. Correlations that make electrons heavier are left out."], "values": {"plasma_frequency_eV": 6.23, "rms_fermi_velocity_1e5_m_per_s": 9.18, "resistivity_times_mean_free_path_1e-16_ohm_m2": 12.2, "lowest_plasma_frequency_eV": 5.85, "highest_plasma_frequency_eV": 6.78, "resistivity_times_mean_free_path_along_best_axis_1e-16_ohm_m2": 10.7, "resistivity_times_mean_free_path_along_worst_axis_1e-16_ohm_m2": 13.4}, "structure": {"cell": {"a": 4.123, "b": 7.08, "c": 12.387}, "sites": [["Mg", "2a", 0, 0, 0], ["Mg", "4i", 0, 0, 0.3375], ["Mg", "4j", 0.5, 0, 0.1668], ["Pt", "4h", 0, 0.2476, 0.5], ["Pt", "8l", 0, 0.2517, 0.1652], ["Cu", "2d", 0.5, 0, 0.5]], "relaxed_in": "r²SCAN", "starting_structure": "a calculated one from the Alexandria database"}, "ground_state": {"method": "r²SCAN", "program": "dft", "energy_above_hull_meV_per_atom": 6, "magnetic_order": "none"}, "notes_on_the_results": {"notes": ["The plasma frequency is 6.78 eV along b, 6.02 along a and 5.85 along c, with a root mean square of 6.23. On their own k-mesh, these sums have 0.27 states per eV and atom at the Fermi level.", "The resistivity times λ is 10.7 × 10⁻¹⁶ Ω m² along b, 12.7 along a and 13.4 along c, with a harmonic mean of 12.2."]}, "run_times": {"this_property": ["r²SCAN single point with band energies, 8 runs (12 atoms, 240 k-points): from 13 s (bands at 77 k-points) to 24 s (bands at 660 k-points) on 16 vCPUs (AMD EPYC), summing to 2.6 min.", "BoltzTraP2, band interpolation and Boltzmann transport, 4 runs (12 atoms, 6 bands): from 11 s (77 irreducible k-points) to 17 s (1,319 irreducible k-points) on 4 vCPUs (Intel Xeon), summing to 55 s.", "Together these used 45 vCPU-minutes."]}}